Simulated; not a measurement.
{"formula": "MoSeS", "space_group": "R3m", "property": "dielectric response", "method": {"name": "r²SCAN perturbation theory for the field, and r²SCAN+rVV10 finite displacements for the vibrations, at 0 K", "program": "dft"}, "notes": ["In our tests on crystals that have gaps under 1.5 eV and no Pb or Bi, the electronic permittivity was up to 40% off.", "The indices and the reflectance, at normal incidence, hold well below the gap and above the vibrations, and the polarisability is by Clausius and Mossotti's relation. A single permittivity is a mean over directions, and the single index and the reflectance follow from the mean electronic permittivity. The principal indices are listed lowest first, and the birefringence is their spread.", "Tensors have x along a and y in the plane of a and b, and a Born tensor is that of the atom at its site's listed position, with a row for each direction of the field.", "The listed frequencies are harmonic, at Γ and transverse, with each degenerate set given once. Stability away from Γ wasn't calculated.", "The static permittivity is for a cell that keeps its shape, so it leaves out any part from a piezoelectric strain."], "caution": "The crystal's structure or ground state is in some doubt; see the notes after the results.", "structure": {"cell": {"a": 3.241, "c": 19.07}, "sites": [["Mo", "3a", 0, 0, 0], ["Se", "3a", 0, 0, 0.2447], ["S", "3a", 0, 0, 0.4131]], "relaxed_in": "r²SCAN+rVV10", "starting_structure": "a calculated one from the Open Quantum Materials Database"}, "values": {"static_permittivity": 12.8, "electronic_permittivity": 12.6, "ionic_permittivity": 0.24, "refractive_index": 3.55, "principal_refractive_indices": [2.547, 3.954, 3.954], "birefringence": 1.407, "reflectance_below_the_gap": 0.314, "electronic_polarisability_Å3_per_formula_unit": 11.0, "static_permittivity_tensor": [[16.0, 0, 0], [0, 16.0, 0], [0, 0, 6.55]], "electronic_permittivity_tensor": [[15.6, 0, 0], [0, 15.6, 0], [0, 0, 6.49]], "born_charges_e": [{"site": "Mo", "mean": -1.06, "tensor": [[-1.26, 0, 0], [0, -1.26, 0], [0, 0, -0.66]]}, {"site": "Se", "mean": 0.8, "tensor": [[0.92, 0, 0], [0, 0.92, 0], [0, 0, 0.56]]}, {"site": "S", "mean": 0.26, "tensor": [[0.34, 0, 0], [0, 0.34, 0], [0, 0, 0.1]]}], "infrared_active_frequencies_cm-1": [209, 298, 353, 440], "permittivity_that_each_adds": [0.12, 0.02, 0.1, 0.01], "other_optical_frequencies_cm-1": [], "highest_polar_longitudinal_frequency_cm-1": 441}, "measured": ["Measured on MoSSe (Janus 2H-type monolayer, P3m1): highest zone-centre phonon 444 cm⁻¹ (monolayer, 10 K, Raman).", "Measured on MoSSe (P3m1): highest zone-centre phonon 442 cm⁻¹ (film, 1 layer, 10 K, Raman).", "Measured on MoSSe (Janus 2H-type monolayer, P3m1): highest zone-centre phonon 441 cm⁻¹ (monolayer, 298 K, Raman)."], "ground_state": {"method": "r²SCAN+rVV10", "program": "dft", "energy_above_hull_meV_per_atom": 7, "magnetic_order": "none"}, "notes_on_the_results": {"notes": ["Of the 0.24 that the ions add to the mean permittivity, 0.12 comes from the vibration at 209 cm⁻¹ (kinetic energy 58% Se, 27% S and 15% Mo) and 0.10 from that at 353 cm⁻¹ (58% S and 38% Mo). The polar vibrations' mean frequency, weighted by what each adds and taken over inverse squares, is 252 cm⁻¹.", "The lowest optical vibration's kinetic energy is 58% Se, 27% S and 15% Mo, and the highest one's 67% S and 32% Mo.", "The remaining notes are on the crystal's structure and ground state.", "At its size, the gap in r²SCAN+rVV10 is typically 20 to 40% too narrow, by our tests, and can be under half the real one."], "on_the_method": {"known_error": "In our tests against measurements, in r²SCAN, electronic permittivities over 5, in transition metals' compounds, were typically 16% too high (12 crystals), and static ones under 20 in those compounds were 13% off (10, mostly measured at room temperature)."}}, "run_times": {"this_property": ["r²SCAN+rVV10 finite-difference Γ-point phonons with their ground state (3 atoms, 338 k-points): 22 s on 4 vCPUs (AMD EPYC).", "r²SCAN DFPT permittivity and Born charges with their ground state (3 atoms, 338 k-points, further k-points of its own for the field's response): 16 s on 4 vCPUs (AMD EPYC).", "Together these used 2.5 vCPU-minutes."]}}